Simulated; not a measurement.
{"formula": "HfRuRhZn", "space_group": "Pmmm", "property": "plasma frequency and Fermi velocity", "method": {"name": "r²SCAN", "program": "The DFT code and BoltzTraP2 26.3.1", "known_error": "In our tests on 28 metals, its plasma frequencies missed the measured ones by 13% in the median and were mostly too high, most of all in the magnets Fe and FeSn, at 1.7 and 2.6 times the measured."}, "notes": ["BoltzTraP2 interpolated the bands from 1344 irreducible k-points. The sums over the Fermi surface are at 300 K, without spin–orbit coupling. The plasma frequency is Drude's, unscreened. All electrons are taken to have one mean free path λ, which isn't calculated. Correlations that make electrons heavier are left out."], "structure": {"cell": {"a": 3.309, "b": 4.256, "c": 4.264}, "sites": [["Hf", "1a", 0, 0, 0], ["Ru", "1f", 0.5, 0.5, 0], ["Rh", "1d", 0.5, 0, 0.5], ["Zn", "1g", 0, 0.5, 0.5]], "relaxed_in": "r²SCAN", "starting_structure": "a calculated one from the Alexandria database"}, "values": {"plasma_frequency_eV": 4.6, "rms_fermi_velocity_1e5_m_per_s": 5.3, "resistivity_times_mean_free_path_1e-16_ohm_m2": 13.1, "lowest_plasma_frequency_eV": 4.24, "highest_plasma_frequency_eV": 4.89, "resistivity_times_mean_free_path_along_best_axis_1e-16_ohm_m2": 11.1, "resistivity_times_mean_free_path_along_worst_axis_1e-16_ohm_m2": 17.4}, "ground_state": {"method": "r²SCAN", "program": "dft", "energy_above_hull_meV_per_atom": 48, "magnetic_order": "none"}, "notes_on_the_results": {"notes": ["The plasma frequency is 4.89 eV along c, 4.64 along b and 4.24 along a, with a root mean square of 4.60. On their own k-mesh, these sums have 0.43 states per eV and atom at the Fermi level.", "The resistivity times λ is 11.1 × 10⁻¹⁶ Ω m² along c, 12.4 along b and 17.4 along a, with a harmonic mean of 13.1."]}, "run_times": {"this_property": ["r²SCAN single point with band energies, 4 runs (4 atoms, 756 k-points): from 10 s (bands at 205 k-points) to 17 s (bands at 320 k-points) on 4 vCPUs (AMD EPYC), summing to 54 s.", "r²SCAN single point with band energies (4 atoms, 756 k-points, bands at 1,344 k-points): 9 s on 16 vCPUs (AMD EPYC).", "BoltzTraP2, band interpolation and Boltzmann transport, 3 runs (4 atoms, 5 bands): from 7 s (205 irreducible k-points) to 15 s (1,344 irreducible k-points) on 4 vCPUs (AMD EPYC), summing to 31 s.", "Together these used 8.1 vCPU-minutes."]}}